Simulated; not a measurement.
{"formula": "AgCu3Se2", "space_group": "C2/m", "property": "optical response and colour of a metal", "method": {"name": "r²SCAN", "program": "dft", "known_error": "In our tests on 21 metals, its reflectance near 633 nm missed the measured one by 4 percentage points in the median, but by 19 to 28 in copper, TiN and AuAl₂, and in an earlier test by 38 in VN."}, "notes": ["The spectrum is that of independent particles, without local fields or spin–orbit coupling. The free electrons' damping isn't calculated, but taken as 0.1 eV. The transitions between bands are smeared by 0.1 eV, and their lifetimes, which would smooth peaks and dips, are left out.", "A reflectance is a flat surface's at normal incidence, and the colour is that of its mirror reflection in daylight. They and ε are means over polarisations. The film is free-standing and has that mean ε, and the sunlight is AM1.5G. The sphere is far smaller than the wavelength, and a value for a range is a mean over photon energy.", "r²SCAN puts the filled d bands of Cu too high, so any transitions from them begin too low, in a true metal by some tenths of an eV.", "The remaining notes are on the crystal's structure and ground state.", "r²SCAN puts Cu's and Ag's filled d levels too high, so such a compound's gap is typically 0.6 to 1.1 eV too narrow, and can close."], "values": {"unscreened_plasma_energy_of_free_electrons_eV": null, "polarisation_of_plasmon_and_onset": "none, as they are those of the mean ε", "lowest_plasmon_eV": null, "interband_onset_eV": null, "reflectance_percent": {"450 nm": 37, "550 nm": 41, "633 nm": 41, "650 nm": 41}, "permittivity_at_633_nm": {"ε1": 11, "ε2": 12}, "interband_ε2": {"0.5 eV": 3.1, "0.75 eV": 3.7, "1 eV": 5.9, "1.25 eV": 9.5, "1.5 eV": 12, "2 eV": 12, "3 eV": 8.9, "5 eV": 8.9}, "colour_CIELAB": {"L*": 70, "a*": -2, "b*": 4, "C*": 5}, "sunlight_absorbed_by_an_opaque_piece_percent": 60, "daylight_through_a_10_nm_film_percent": 33, "width_of_hyperbolic_range_eV": 0.0, "absorption_of_a_small_sphere_in_water_um2_per_um3": {"400 to 700 nm": 13, "700 to 1350 nm": 2.9}, "mean_interband_ε2_from_800_to_2500_nm": 6.8}, "structure": {"cell": {"a": 14.723, "b": 4.075, "c": 8.131, "beta": 121.8}, "sites": [["Ag", "4i", 0.1175, 0, 0.1361], ["Cu", "4i", 0.0916, 0, 0.7785], ["Cu", "4i", 0.3119, 0, 0.0215], ["Cu", "4i", 0.3962, 0, 0.4024], ["Se", "4i", 0.2196, 0, 0.682], ["Se", "4i", 0.4897, 0, 0.7568]], "relaxed_in": "r²SCAN", "starting_structure": "a calculated one from the Alexandria database"}, "ground_state": {"method": "r²SCAN", "program": "dft", "energy_above_hull_meV_per_atom": 64, "magnetic_order": "none"}, "notes_on_the_results": {"notes": ["In this method it is a semimetal, whose few free carriers depend on how the Fermi level is smeared. Their plasma energy comes out about 0.7 eV (0.9 along b, 0.7 perpendicular to the bc plane and 0.5 along c), which is too rough to count as a value, and the plasmon gets none either.", "Up to 8 eV, the mean ε₂ of the transitions between bands has a local peak of 13 at 2.3 eV. It is already over 1 at 0.3 eV, the lowest energy that is looked at, so no onset is given.", "At 633 nm, depending on the polarisation, the reflectance runs from 39 to 43%, a contrast of 5 points by the unrounded values.", "The absorption of a small sphere of it in water has no strong, clear peak between 0.5 and 5 eV, but rises to 40 μm² per μm³ by 5 eV. The sphere's plasmon needs ε₁ near −3.5 and a small ε₂.", "From 5.84 eV to 6.57 eV, ε₁ is negative for one polarisation and positive for another. But to count as hyperbolic it has to be larger in size than ε₂ in both, and no such range is 0.05 eV wide. Within that stretch it comes nearest at 6.00 eV, where ε is −0.91 + 8.1i perpendicular to the ab plane and 1.8 + 8.4i along a."]}, "run_times": {"this_property": ["r²SCAN single point with independent-particle optics (12 atoms, 288 k-points, 144-point k-mesh for the optics, 171 bands, k·p interpolation between the k-points): 35 s on 16 vCPUs (AMD EPYC)."]}}